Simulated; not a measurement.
{"formula": "CaEuAu2Bi2", "space_group": "P3m1", "property": "magnetic ground state among collinear orders", "method": {"name": "r²SCAN+rVV10", "program": "dft", "known_error": "On compounds whose moments are Eu's in our tests, it told rightly whether a magnet has a net moment or is an antiferromagnet in 40 of 65, gave a net moment to 25 of the 51 antiferromagnets, and gave moments to all 6 that have no magnetic order. Its competing phases and elements may have used any of our builds. Put on one zero, their energies agreed within 0.13 meV per atom in nine of ten, but about one magnetic run in fifty ended in another state."}, "notes": ["The moments are spins alone, and a site's is that within a sphere whose radius is about 0.4 of its atom's shortest bond.", "The values with spin–orbit coupling rest on a further run, with no atom moved and the spins started along c. All the others leave it out.", "The polarisation is averaged over about 0.1 eV.", "Eu's filled 4f levels lie too high, and can add states of one spin at the Fermi level, so the polarisation may be far too large.", "r²SCAN puts Eu's filled 4f levels too high, which narrows the gap of a compound of divalent Eu or closes it, and its volume can be 5% too small."], "caution": "Some of these results are doubtful; see the notes after them.", "values": {"magnetic_order": "ferromagnetic", "kind_of_order_is_decided_in_this_method": false, "net_moment_μB_per_formula_unit": 6.99, "magnetisation_T": 0.52, "site_moments_μB": {"Eu": 6.86}, "spin_polarisation_at_fermi_level_percent": 39, "with_spin_orbit": {"sizes_of_spin_moments_μB": {"Eu": 6.83}, "net_spin_moment_μB_per_formula_unit": 6.97}, "without_it_on_the_same_k_points": {"sizes_of_spin_moments_μB": {"Eu": 6.86}, "net_spin_moment_μB_per_formula_unit": 6.98}, "list_of_orders": [{"order": "parallel spins", "energy_meV_per_magnetic_atom": 0}, {"order": "spins opposed in none of the Eu–Eu pairs at 4.81 Å and all at 7.87 Å", "energy_meV_per_magnetic_atom": 0.1}, {"order": "spins opposed in 2/3 of the Eu–Eu pairs at 4.81 Å and none at 7.87 Å", "energy_meV_per_magnetic_atom": 1.5}, {"order": "spins opposed in 2/3 of the Eu–Eu pairs at 4.81 Å and all at 7.87 Å", "energy_meV_per_magnetic_atom": 2.4}]}, "structure": {"cell": {"a": 4.811, "c": 7.871}, "sites": [["Ca", "1a", 0, 0, 0], ["Eu", "1a", 0, 0, 0.4971], ["Au", "1b", "1/3", "2/3", 0.1755], ["Au", "1c", "2/3", "1/3", 0.6934], ["Bi", "1b", "1/3", "2/3", 0.7797], ["Bi", "1c", "2/3", "1/3", 0.2724]], "relaxed_in": "r²SCAN+rVV10", "starting_structure": "a calculated one from the Open Quantum Materials Database"}, "ground_state": {"method": "r²SCAN+rVV10", "program": "dft", "energy_above_hull_meV_per_atom": 20}, "notes_on_the_results": {"notes": ["By their coarse meshes of k-points, the list's energies can be several meV off.", "The magnetic order is undecided, since the lowest states are too close to rank with confidence. One of them has opposed spins and no net moment, and the values are for another.", "This is the lowest state found from four collinear starts. The list's distances and energies, per Eu, are from rougher runs with fewer k-points, on the structure relaxed from parallel spins. With the full k-points, and relaxed only where that promised a gain, the best other state lies 0.4 meV per Eu higher.", "Spin–orbit coupling takes the ground state's density of states at the Fermi level from 0.07 to 0.10 per eV per atom.", "r²SCAN+rVV10 can choose the wrong magnetic order in a metal."]}}